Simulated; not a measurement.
{"molecule": "W(CO)4(N2)", "what": "The cross section and rate for the ionisation of tetracarbonyl(dinitrogen)tungsten by electrons, with its polarisability, in the gas", "formula": "C4N2O4W", "ligands": {"CO": "carbonyl", "N2": "dinitrogen"}, "about": "Each species is calculated as one molecule in vacuum, in its lowest form found. Molecules are chosen to fill series, and some have never been made.", "series": ["The ions of M(CO)4(N2), in the gas", "The ions of W(CO)4L (L neutral), in the gas", "The ions of W(CO)ₙ(N2), in the gas"], "method": {"structure": "The lowest form found of the neutral, a singlet, from starts that the learned potential OrbMol-v2 proposed. It was relaxed in ωB97X-D3(BJ), in PySCF.", "cross_section": "The binary-encounter-Bethe (BEB) model of Kim and Rudd (Phys. Rev. A 50, 3954), a formula with no fitted constant, on the binding and kinetic energies of Hartree–Fock orbitals from PySCF 2.15.1. Those are in def2-TZVP. The level with the largest share (100%) of the orbital that ωB97X-D3(BJ)'s ion lacks is moved to ωB97M-V's vertical ionisation energy, as is any that lies above that, and the others keep Hartree–Fock's energies, which are often too deep. The rates depend strongly on those levels, so they're rougher than the peak. It's the total over all the ions that a collision gives, but leaves out excitation followed by autoionisation. Orbitals of like energies are listed together. Atoms beyond Ne have that basis uncontracted, and SBKJC core potentials, after Huo and Kim (Chem. Phys. Lett. 319, 576). Ionisation from those cores is left out.", "on_G₀W₀'s_levels": "The same sum, on ωB97X-D3(BJ)'s orbitals in that basis, with their binding energies from PySCF's G₀W₀ (density-fitted, by analytic continuation), and with no level moved. Each estimates a band of the photoelectron spectrum, without spin–orbit coupling, though beyond about 20 eV a real band often breaks up into satellites. Levels that DFT puts deeper than 40 eV only keep DFT's energies, and are marked so. A level's make-up is Löwdin's, in the free atoms' orbitals.", "dipole_and_polarisability": "ωB97M-V without its VV10 term, in PySCF, with all electrons in x2c-TZVPPall and diffuse functions. The polarisability is the electronic part alone, from the dipole in small static fields."}, "checks_against_measurements": ["On 1 measured peak cross section of a transition metal's compound, BEB on Hartree–Fock's levels is off by 0.30 Å² (2.0%), but that is too few to judge. BEB on G₀W₀'s levels is off by 9.7%.", "The rates, and the cross sections away from the peak, aren't checked.", "On 23 measured first photoelectron bands of transition metals' compounds (mostly closed shells), G₀W₀ is off by a mean of 0.25 eV (2.6%) and at most 0.7 eV, which passes the limit of 5% that was set beforehand. Their deeper levels aren't checked.", "On 16 measured polarisabilities (of hydrides, halides, three metallocenes and OsO4), ωB97M-V is off by a mean of 0.31 Å³ (3.6%), which passes the limit of 6% that was set beforehand, as do its trends. It had no case like this one, so this counts as unchecked."], "doubts": ["Some of these results are doubtful; see the notes after them."], "vertical_ionisation_energy_eV": {"ωB97M-V": 7.86, "PBE0-D3(BJ)": 8.23, "r²SCAN-D4": 8.37, "B2GP-PLYP-D3(BJ)": 8.27}, "Hartree–Fock_orbitals_[binding_eV,kinetic_eV,electrons]": [[8.3, 40.5, 4, "moved to the ionisation energy"], [8.5, 40.5, 2], [16.1, 53.5, 4], [16.7, 52.3, 6], [17.1, 51.5, 4], [17.6, 50.8, 8], [18.4, 43.9, 4], [18.7, 51.3, 2], [19.4, 55.9, 2], [21.3, 67.7, 4], [21.8, 70.4, 2], [22.3, 62.9, 2], [23.9, 57.3, 2], [40.1, 77.0, 4], [41.1, 77.6, 4], [41.5, 69.5, 2], [52.8, 48.7, 6], [92.6, 36.2, 2], [309.4, 436.2, 8], [428.2, 602.1, 4], [561.6, 794.4, 8]], "BEB_cross_section_Å²": {"8 eV": 0.0533, "10 eV": 1.13, "12 eV": 2.22, "15 eV": 3.56, "20 eV": 6.13, "30 eV": 11.7, "50 eV": 16.7, "70 eV": 18.4, "100 eV": 18.5, "200 eV": 15.6, "500 eV": 9.59, "1000 eV": 5.94}, "its_peak": {"eV": 86, "Å²": 18.6}, "BEB_rate_coefficient_for_Maxwellian_electrons_m³_per_s": {"kT = 2 eV": {"value": 1.1e-15, "with_the_methods'_highest_and_lowest_ionisation_energies": [8.8e-16, 1.1e-15]}, "kT = 3 eV": {"value": 6e-15, "with_the_methods'_highest_and_lowest_ionisation_energies": [5e-15, 6e-15]}, "kT = 5 eV": {"value": 2.8e-14, "with_the_methods'_highest_and_lowest_ionisation_energies": [2.5e-14, 2.8e-14]}, "kT = 10 eV": {"value": 1.3e-13, "with_the_methods'_highest_and_lowest_ionisation_energies": [1.2e-13, 1.3e-13]}}, "on_G₀W₀'s_levels": {"G₀W₀_levels_[binding_eV,kinetic_eV,electrons,make-up]": [[7.9, 43.7, 4, "62% W 5d, 22% O 2p"], [8.1, 43.7, 2, "62% W 5d, 23% O 2p"], [13.9, 53.6, 2, "35% C 2s, 31% O 2p"], [14.3, 55.1, 2, "41% O 2p, 21% C 2p"], [14.7, 53.7, 6, "51% O 2p, 26% C 2p"], [15.2, 52.6, 4, "62% O 2p, 32% C 2p"], [15.8, 51.8, 8, "61% O 2p, 31% C 2p"], [16.0, 54.4, 2, "26% N 2p, 20% O 2p"], [16.5, 56.9, 2, "28% N 2p, 26% O 2p"], [17.0, 45.9, 4, "91% N 2p"], [18.2, 67.3, 4, "46% O 2p, 22% C 2s"], [18.7, 70.5, 2, "56% O 2p, 21% O 2s"], [19.0, 60.8, 2, "30% O 2p, 24% C 2s"], [20.4, 56.6, 2, "38% N 2s, 37% N 2p"], [33.8, 78.2, 4, "57% O 2s"], [34.6, 78.8, 4, "57% O 2s"], [35.1, 70.7, 2, "68% N 2s, 29% N 2p"], [47.8, 49.1, 6, "96% W 5p", "DFT's"], [83.3, 36.9, 2, "94% W 5s", "DFT's"], [282.8, 435.4, 8, "99% C 1s", "DFT's"], [396.1, 601.2, 4, "100% N 1s", "DFT's"], [525.0, 793.7, 8, "100% O 1s", "DFT's"]], "BEB_cross_section_Å²": {"8 eV": 0.0215, "10 eV": 1.12, "12 eV": 2.19, "15 eV": 3.58, "20 eV": 7.49, "30 eV": 13.9, "50 eV": 19.6, "70 eV": 21.3, "100 eV": 21.3, "200 eV": 17.8, "500 eV": 10.9, "1000 eV": 6.7}, "its_peak": {"eV": 84, "Å²": 21.5}, "BEB_rate_coefficient_for_Maxwellian_electrons_m³_per_s": {"kT = 2 eV": 1.1e-15, "kT = 3 eV": 6.3e-15, "kT = 5 eV": 3.2e-14, "kT = 10 eV": 1.5e-13}, "agreement": "Its first level, at 7.88 eV, is 1% below ωB97M-V's vertical ionisation energy without its spin–orbit shift. Its peak is 15% above that on Hartree–Fock's levels, and its rate at kT = 3 eV is 6% above theirs."}, "in_ωB97M-V": {"dipole_moment_D": 3.95, "mean_polarisability_Å³": 19.8}, "atoms_in_ωB97X-D3(BJ)_Å": "W 0.000 0.000 0.000; C -1.052 -0.834 -1.555; O -1.610 -1.381 -2.385; C -1.108 -1.096 1.248; O -1.729 -1.743 1.961; C 1.073 0.650 1.627; O 1.686 0.920 2.549; C 1.234 -1.485 -0.132; O 1.968 -2.370 -0.209; N 1.096 1.291 -1.332; N 1.654 1.950 -2.010", "notes_on_the_results": {"doubts": ["ωB97M-V lies 0.37 eV outside the other functionals' range for the vertical ionisation energy, so the main value is unsure. In smaller compounds of transition metals where it did so, CCSD(T) usually lay towards the others."]}, "run_times": ["ωB97X-D3(BJ) relaxations of a neutral species, with its vibrations, and its single points in four functionals and with spin–orbit coupling, and its ions at that structure, its Hartree–Fock orbitals and its dipole in small fields, in PySCF (11 atoms): 2,556 s on 16 vCPUs (AMD EPYC).", "ωB97X-D3(BJ) single points of a neutral and its cation, with the neutral's Hartree–Fock orbitals and G0W0 levels, in PySCF (11 atoms): 123 s on 16 vCPUs (AMD EPYC)."]}